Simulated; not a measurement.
{"property": "how strain changes a hop's barrier", "host": "zinc-blende InP", "formula": "InP", "defect": "an interstitial S", "symbol": "S_i", "method": "Plane-wave PAW DFT, in a supercell of 256 sites with one k-point away from Γ, Gaussian smearing of 0.01 eV and no symmetry, at 0 K and without vibrations, dispersion or spin–orbit coupling. The starts are the lowest form and the highest saddle of the lowest path for long-range travel that a search with elastic bands had found in r²SCAN, without strain and with an older build. r²SCAN relaxed the atoms to 0.005 eV/Å without strain, and to 0.01 at each strain of the series. The saddle, to twice those forces, came from a minimum-mode search that tested its curvature and order once but not its ends, and was mostly followed by relaxations across that mode and our own Newton steps along it. HSE06 and PBEsol each moved the atoms again, without strain. Each method has its own lattice and elastic constants, and its cutoff's middle is 450 eV in r²SCAN, 390 eV in HSE06 and 390 eV in PBEsol. Each relaxed cell was searched for lower electronic states. A strained one starts from the unstrained structure and magnetic order, so another form may come lower under strain. Dipoles come from the stress less the perfect supercell's, averaged over the defect's own symmetry.", "known_error": "This kind missed its check against measurements. The main methods missed five measured migration volumes, all small, by 93% of their mean size on average. Only one was in a host with a gap, germanium, where r²SCAN has the right sign but over twice the size. No saddle's anisotropy was checked. A migration volume can depend on the supercell's size, mostly in oxides and Ge. In r²SCAN a larger supercell changed 13 of 77 migration volumes by over 10% and 0.5 Å³, with a median of 19% among those. Ten of them were among the 32 in oxides, and two among the five in Ge.", "definitions": "Strain and stress are positive in tension. The conventional cell's a lies along x and its b in the plane of x and y, and tensors are listed as xx, yy, zz, yz, xz and xy. The elastic dipole is minus the formation energy's slope in the strain, with the atoms' chemical potentials fixed. The relaxation volume is that energy's slope in the pressure, where 1 Å³ is 6.24 meV/GPa. It's the crystal's change of volume at a fixed number of sites. An atom's listed neighbours are only its nearest, and may leave out bonds that are over about a tenth longer. The barrier is the saddle's energy over the lowest form's, which needn't lie beside it, and leaves out the defect's formation. The migration dipole is the saddle's less the mean over the lowest form's orientations, and a positive migration volume means that pressure raises the barrier. Under biaxial strain the crystal is a film on the named plane with a free face, and under uniaxial stress a bar along the named direction with free sides, both by linear elasticity. Slopes are for the printed orientation under each equivalent plane or direction. The series takes at each sign the one that lowers the energy most, as if the defect could turn, and does so for the form and the saddle separately, so it gives the easiest copy of this hop, which needn't be enough for long-range travel. The barrier's slopes hold only while a strain splits the lowest form's orientations by less than kT.", "notes": ["This charge needn't be the stable one at a given Fermi level."], "host_crystal": {"space_group": "F-43m", "a_b_c_Å": {"r²SCAN": [5.907, 5.907, 5.907], "HSE06": [5.902, 5.902, 5.902], "PBEsol": [5.878, 5.878, 5.878]}, "volume_per_atom_Å3": {"r²SCAN": 25.76, "HSE06": 25.7, "PBEsol": 25.39}, "bulk_modulus_GPa": {"r²SCAN": 68, "HSE06": 69, "PBEsol": 67}, "elastic_constants_in_r²SCAN_GPa": {"C11": 98, "C12": 53, "C44": 46}, "band_gap_eV": {"r²SCAN": 1.03, "HSE06": 1.36, "PBEsol": 0.57}, "gap_under_pressure_meV_per_GPa": {"r²SCAN": 85.5, "HSE06": 88.5, "PBEsol": 80.2}}, "lowest_form": {"charge": 0, "net_spin_μB": 0, "structure_in_r²SCAN": {"point_group_within_0.04_Å": "m", "in_words": "One S lies between the sites, with 1 P at 2.10 Å and 1 In at 2.41 Å. One P has 1 S at 2.10 Å and 3 In at 2.54 to 2.56 Å, and lies 0.75 Å from a site of P, which in the perfect crystal has 4 neighbours at a mean 2.56 Å. The host's other largest moves are In by 0.67 Å and P by 0.31 Å.", "nearest_atoms_Å": ["P 0.74 -0.74 0.10", "S -0.74 0.74 -0.10", "In -1.53 1.54 -2.24", "In 1.86 -1.85 -1.89", "In -1.13 -2.00 1.32", "In 2.00 1.14 1.32", "P -2.84 2.85 -0.44"]}, "Bader_charges_and_volumes_in_r²SCAN": "S -0.91 e and 26.3 Å³; P -0.39 e and 25.2 Å³; the perfect host's In +0.98 e and 21.6 Å³; the perfect host's P -0.98 e and 30.0 Å³", "elastic_dipole_eV": {"r²SCAN": [8.7, 8.7, 11.0, -4.6, 4.6, -3.7], "HSE06": [8.7, 8.7, 11.0, -4.6, 4.6, -3.7], "PBEsol": [7.9, 7.9, 10.1, -4.2, 4.2, -3.1]}, "relaxation_volume_Å3": {"r²SCAN": 22.3, "HSE06": 21.9, "PBEsol": 20.7}}, "saddle": {"charge": 0, "net_spin_μB": 0, "structure_in_r²SCAN": {"point_group_within_0.04_Å": "mm2", "in_words": "One S lies between the sites, with 1 In at 2.35 Å and 2 P at 2.40 Å. One In has 1 S at 2.35 Å and 2 P at 2.45 Å, and lies 0.75 Å from a site of In, which in the perfect crystal has 4 neighbours at a mean 2.56 Å. The host's other largest moves are P by 0.37 Å and P by 0.37 Å.", "nearest_atoms_Å": ["In -1.17 0.00 0.00", "S 1.17 0.00 0.00", "P 1.25 1.70 -1.70", "P 1.25 -1.70 1.70", "P -2.13 1.60 1.60", "P -2.13 -1.60 -1.60"]}, "Bader_charges_and_volumes_in_r²SCAN": "S -0.64 e and 24.2 Å³; In +1.03 e and 22.3 Å³", "elastic_dipole_eV": {"r²SCAN": [13.2, 9.3, 9.3, -3.2, 0.0, 0.0], "HSE06": [13.2, 9.3, 9.3, -3.2, 0.0, 0.0], "PBEsol": [12.1, 8.7, 8.7, -3.0, 0.0, 0.0]}, "relaxation_volume_Å3": {"r²SCAN": 24.9, "HSE06": 24.6, "PBEsol": 23.6}}, "hop": {"largest_moves_between_its_ends": "S by (0.0, -0.8, 0.8) Å and In by (0.0, 0.7, -0.7) Å", "barrier_eV": {"r²SCAN": 0.9, "HSE06": 0.97, "PBEsol": 0.79}, "migration_dipole_eV": {"r²SCAN": [3.7, -0.2, -0.2, -3.2, 0.0, 0.0], "HSE06": [3.8, -0.1, -0.1, -3.2, 0.0, 0.0], "PBEsol": [3.5, 0.0, 0.0, -3.0, 0.0, 0.0]}, "migration_volume_Å3": {"r²SCAN": 2.6, "HSE06": 2.7, "PBEsol": 2.9}, "slopes_of_the_barrier": {"meV_per_%_of_biaxial_strain": {"(0 0 1), (0 1 0)": {"r²SCAN": -37, "HSE06": -38, "PBEsol": -35}, "(1 0 0)": {"r²SCAN": 43, "HSE06": 43, "PBEsol": 38}}, "meV_per_%_of_strain_under_uniaxial_stress": {"[1 1 0], [1 -1 0], [1 0 -1], [1 0 1]": {"r²SCAN": -18, "HSE06": -19, "PBEsol": -17}, "[0 1 1]": {"r²SCAN": 54, "HSE06": 53, "PBEsol": 49}, "[0 1 -1]": {"r²SCAN": -11, "HSE06": -11, "PBEsol": -11}}}, "classical_rates_with_an_assumed_prefactor_of_1e13_per_s": {"at_400_°C": {"log10_of_hops_per_s": {"r²SCAN": 6.2, "HSE06": 5.8, "PBEsol": 7.1}, "factor_at_1_GPa_of_pressure": {"r²SCAN": 0.76, "HSE06": 0.75, "PBEsol": 0.73}, "range_of_the_methods_in_decades": 1.4}}}, "agreement_of_the_methods": "Each of the defect's volumes and slopes has 3 methods. Of the 8 that aren't close to zero, they agree on every sign, and their range is a median 7% of the largest size.", "series_in_r²SCAN": {"hydrostatic_pressure": {"volume_change_%": [-1.5, 0.0, 1.5], "pressure_GPa": [1.06, 0.0, -0.99], "lowest_form": {"change_in_formation_energy_meV": [145, 0, -141], "mean_distance_from_S_to_its_1_nearest_P_Å": [2.1, 2.103, 2.106]}, "saddle": {"change_in_formation_energy_meV": [162, 0, -157], "mean_distance_from_S_to_its_1_nearest_In_Å": [2.342, 2.347, 2.352]}, "barrier_eV": [0.92, 0.903, 0.887]}, "biaxial_strain_on_(0 0 1)_unless_another_is_named": {"strain_%": [-2.0, -1.0, 0.0, 1.0, 2.0], "stress_GPa": [-1.98, -0.96, 0.0, 0.9, 1.75], "volume_change_per_unit_strain": 0.91, "lowest_form": {"plane": ["(0 0 1)", "(0 0 1)", null, "(0 1 0)", "(0 1 0)"], "change_in_formation_energy_meV": [107, 54, 0, -104, -212], "mean_distance_from_S_to_its_1_nearest_P_Å": [2.103, 2.103, 2.103, 2.106, 2.109]}, "saddle": {"plane": ["(1 0 0)", "(1 0 0)", null, "(0 0 1)", "(0 0 1)"], "change_in_formation_energy_meV": [85, 43, 0, -125, -254], "mean_distance_from_S_to_its_1_nearest_In_Å": [2.348, 2.347, 2.347, 2.352, 2.357]}, "barrier_eV": [0.882, 0.892, 0.903, 0.882, 0.861]}, "uniaxial_stress_along_[1 1 0]_unless_another_is_named": {"strain_%": [-1.0, 0.0, 1.0], "stress_GPa": [-0.94, 0.0, 0.91], "volume_change_per_unit_strain": 0.45, "lowest_form": {"direction": ["[1 1 0]", null, "[0 1 -1]"], "change_in_formation_energy_meV": [-12, 0, -99], "mean_distance_from_S_to_its_1_nearest_P_Å": [2.103, 2.103, 2.102]}, "saddle": {"direction": ["[0 1 1]", null, "[1 1 0]"], "change_in_formation_energy_meV": [-12, 0, -62], "mean_distance_from_S_to_its_1_nearest_In_Å": [2.347, 2.347, 2.35]}, "barrier_eV": [0.903, 0.903, 0.94]}}, "run_times": ["r²SCAN relaxation and search for lower states of the perfect supercell, in the DFT code (256 atoms): 167 s on 32 vCPUs (AMD EPYC).", "r²SCAN relaxation and search for lower states, in the DFT code (257 atoms): 438 s on 32 vCPUs (AMD EPYC 9755).", "r²SCAN relaxations and searches for lower states under strain of the perfect supercell, in the DFT code, 7 runs (256 atoms): 262 to 556 s each on 32 vCPUs (AMD EPYC).", "r²SCAN relaxations and searches for lower states under strain, in the DFT code (257 atoms): 2,629 s on 32 vCPUs (AMD EPYC 9755).", "r²SCAN saddle search and search for lower states, in the DFT code (257 atoms): 1,714 s on 32 vCPUs (Intel Xeon 6975P-C).", "r²SCAN saddle searches and searches for lower states under strain, in the DFT code (257 atoms): 2,501 s on 32 vCPUs (AMD EPYC 9755).", "HSE06 relaxation and search for lower states of the perfect supercell, in the DFT code (256 atoms): 72 s on one H200.", "HSE06 relaxation and search for lower states, in the DFT code (257 atoms): 72 s on one H100.", "HSE06 saddle search and search for lower states, in the DFT code (257 atoms): 76 s on one H100.", "PBEsol relaxation and search for lower states of the perfect supercell, in the DFT code (256 atoms): 129 s on 32 vCPUs (AMD EPYC).", "PBEsol relaxation and search for lower states, in the DFT code (257 atoms): 270 s on 32 vCPUs (AMD EPYC 9755).", "PBEsol saddle search and search for lower states, in the DFT code (257 atoms): 276 s on 32 vCPUs (AMD EPYC 9755)."]}